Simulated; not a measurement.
{"formula": "LiAgCl2", "space_group": "P-4m2", "property": "refractive index and optical absorption", "method": {"name": "r²SCAN by independent particles, moved to HSE06's gap, without excitons, local fields, phonons or spin–orbit coupling", "program": "dft", "known_error": "In our tests on 54 crystals with direct gaps over 1.2 eV, it missed the refractive index measured below the gap by 3% on average, while Abbe numbers were about a quarter too high, and absorption near the edge was often only half the measured."}, "notes": ["The onsets rest on HSE06's gap, which is too narrow in such halides, and leave out excitons, which lower a real edge and so take back part of that error. In our tests on five, that gap lay from 1.5 eV under the measured edge of absorption to 0.3 above it.", "The remaining notes are on the crystal's structure and ground state.", "r²SCAN puts Cu's and Ag's filled d levels too high, so such a compound's gap is typically 1 to 2 eV too narrow, and can close."], "caution": "Some of these results are doubtful; see the notes after them.", "structure": {"cell": {"a": 3.989, "c": 5.882}, "sites": [["Li", "1a", 0, 0, 0], ["Ag", "1c", 0.5, 0.5, 0.5], ["Cl", "2g", 0, 0.5, 0.2192]], "relaxed_in": "r²SCAN", "starting_structure": "a calculated one from the Alexandria database"}, "values": {"refractive_index_at_long_wavelengths": 1.72, "electronic_permittivity": 2.95, "refractive_index_at_589_nm": 1.74, "refractive_index_at_589_nm_by_polarisation": {"across c": 1.74, "along c": 1.76}, "birefringence_at_long_wavelengths": 0.024, "birefringence_at_589_nm": 0.026, "abbe_number": 37, "onset_of_direct_absorption_at_1_per_μm_eV": 4.12, "onset_above_band_gap_eV": 0.05, "onset_of_direct_absorption_at_10_per_μm_eV": 6.0, "direct_absorption_at_589_nm_per_μm": 0, "efficiency_of_an_ideal_solar_cell_0.5_μm_thick_by_direct_absorption_percent": 0.0}, "ground_state": {"method": "r²SCAN", "program": "dft", "energy_above_hull_meV_per_atom": 29, "magnetic_order": "none"}, "notes_on_the_results": {"notes": ["Every transition is moved up by 1.04 eV, which makes the least direct gap 4.07 eV, as in HSE06. That is also its band gap.", "The transition across r²SCAN's least direct gap, at Γ, is allowed: its Kane energy 2|p|²/m is 1.36 eV, as a mean over polarisations (2.0 across c and 0.00 along c). That is summed over the 2 transitions within about 0.03 eV of the lowest.", "Some polarisation reaches 1 per μm at 4.10 eV, and at 4.42 eV all of them do, a spread of 0.33 eV. By axis, it is first reached at 4.10 eV across c and 4.42 eV along c.", "Up to 11 eV, the mean ε₂, smoothed by 0.1 eV, has a peak of 4.5 at 9.1 eV.", "Spin–orbit coupling, which is left out, narrows the band gap by 0.07 eV, and may move the onsets by as much."]}, "run_times": {"this_property": ["HSE06 single point with band energies (4 atoms, 64 k-points, bands at 1 k-point): 8 s on 16 vCPUs (Intel Xeon).", "r²SCAN single point with independent-particle optics (4 atoms, 245 k-points, 37 bands, k·p interpolation between the k-points): 16 s on 4 vCPUs (Intel Xeon).", "r²SCAN single point with independent-particle optics (4 atoms, 245 k-points, 1 k-point for the optics, 9 empty bands): 7 s on 4 vCPUs (Intel Xeon).", "Together these used 3.7 vCPU-minutes."]}}